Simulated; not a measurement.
{"step": "Ru(acac)3* → Ru(CH3C(O)CHC(CH2)O)(acac)2* + H*", "covered_by": "H*, 8 in the cell, or 5.0 a nm²", "abbreviations": {"acac": "acetylacetonate, C5H7O2"}, "face": "Ru(0001)", "about": "Part of a network of reactions for the thermal atomic layer deposition of Ru on itself. The slab was cut from the crystal at rev-vdW-DF2's lattice (a = 2.711, c = 4.276 Å), and is 6.4 Å thick, with its lowest 50% of atoms held. In rev-vdW-DF2's tests of this slab with Cl, CO and an adatom, a finer k-mesh than the energies' moved an energy of adsorption by up to 0.01 eV (0.5%), a wider cell (where the site was the same) by 0.01 eV (0.6%), and more held layers by 0.07 eV (3.3%), where the percentages are of those energies' mean size.", "method": "Plane-wave PAW DFT in our DFT code. rev-vdW-DF2 made the structures and vibrations, from starts that learned potentials proposed, and r²SCAN+rVV10, optB88-vdW and RPBE are single points on those structures. optB88-vdW is close kin to rev-vdW-DF2, so their agreement shows little. RPBE has no dispersion, so it binds large fragments too weakly, to the slab and to each other. A star marks what is adsorbed. Energies are electronic, with no zero-point energy unless they say so. PET-MAD ran with D3 dispersion. The slab is Ru100, with its lowest 50 atoms held, in a cell of 1.59 nm² by 27.5 Å, with a dipole correction. Its k-mesh is 2×2 shifted for structures and 3×3 shifted for energies, which are extrapolated from a Gaussian smearing of 0.2 eV. Each energy had a search for lower electronic states. rev-vdW-DF2's also tested for a magnet, and the other methods have spin only where it found one. In a bond or a structure the slab's atoms are marked (s) and the layer's (l), and z is from the slab's highest atom under the layer alone. Atoms count as bonded within 1.22 times the sum of their covalent radii plus 0.1 Å, and hollows of different stacking aren't told apart. Wavenumbers are with the slab held still, so by the reduced mass the stretch of a bond to one of its atoms is too low, by up to about half where that atom is much the lighter. The layer is held still too, so the stretch of a heavy atom's bond to one of its light atoms can be several times too low. The layer's copies are spectators, and whatever the equation names is added to them. Every structure has that same count, which stay whole on the slab but are arranged anew, and its energy is taken against the layer alone, as its own search arranged it, which needn't be the lowest way. What is added can squeeze the spectators into the rest of a small cell, which can cost more than on a wide face at this coverage. Only a metal atom that is added, bare or in a complex, may bond to spectators, and not if one of its ligands is their like. Any other bond to one counts as another species, and so as another step. Whether such a layer would form, or last at a process's temperature, isn't tested here. Each reactant and product is at its lowest found, in a cell of its own with the whole layer. But Ru(acac)3* was sought by landing the free molecule, so a lower form may lie behind a barrier. A path may pass through such a form, and the values still count from the given one.", "the_layer_alone_in_rev-vdW-DF2": {"copies_by_their_bonds": {"H to 3 Ru": 8}}, "search": "The learned potential PET-MAD began 18 scans and 40 guesses with the bonds half made, tried tops in 64 further arrangements of the spectators, and refined the lowest. DFT tried 3 of its lowest paths, and a lower one may exist. Moves between sites, of the spectators too, are taken to be faster than the step.", "known_errors": ["Against 15 barriers of small molecules on Ru, Rh, Ir and NiAl, derived from measurements (three are those of functionals that match molecular beams, one of them RPBE), the mean absolute error was 0.41 eV (46% of the mean size) in rev-vdW-DF2, 0.50 (55%) in r²SCAN+rVV10, 0.35 (39%) in optB88-vdW and 0.16 (18%) in RPBE. On average rev-vdW-DF2 put the 7 from the gas 0.56 eV (77%) too low, the 5 splittings on the surface 0.29 eV (31%) too low and the 3 recombinations 0.28 eV (22%) too high. In rev-vdW-DF2, 29 differences between them of over 0.2 eV (0.87 on average) were 58% off, and 86% had the right sign. So rev-vdW-DF2 missed our pass mark (0.2 eV and 25%, with differences under 50% off and 85% right in sign). RPBE met it. Trends between faces are barely tested. No measured case had a halogen, a precursor or a large ligand, or was on Mo or a silicide.", "In all 26 whole reactions that were checked against tabulated enthalpies (of metal halides, carbonyls and RuO₄), all four methods put the way from the gaseous precursor to the film too far uphill, by a mean 1.6 to 1.9 eV a molecule (47% to 57% of the mean size). Their spread doesn't show this error, and how it's shared among the steps is unknown.", "That check is of clean faces. Among spectators only two values were checked, water's binding among O on Ru and CO's barrier to burning among O on Rh (with 0.44 of a layer, against the measured 0.5), and the mean absolute error was 0.18 eV (20% of the mean size) in rev-vdW-DF2, 0.33 (37%) in r²SCAN+rVV10, 0.18 (21%) in optB88-vdW and 0.27 (30%) in RPBE. These are too few for a pass.", "A lower arrangement may exist. A fragment that is no step's reactant has seldom had such a start.", "Of 161 random states and tops on covered faces, a search twice as long from another seed found one lower by over 0.1 eV for 29 (18%), by 1.12 eV at most, and only a higher one for 25. It found one for 1 of the 2 that had none.", "In 14 random cases with no spin in the narrower cells, VASP's r²SCAN+rVV10 gave the saddles' heights over their two ends within 0.008 eV of this program's on average (1.0% of their mean size), and 0.04 eV at worst."], "outcome": "The top is a saddle that was converged on DFT's forces, with a negative curvature along its mode. DFT relaxations from its two sides gave the structures before and after it. Those could stop at 0.05 eV/Å, so either may be a shelf and no true minimum.", "top_above_the_reactants_eV": {"covered": {"rev-vdW-DF2": 0.12, "r²SCAN+rVV10": 0.07, "optB88-vdW": 0.22, "RPBE": 0.25, "range": "0.18 eV, 109% of their mean size (0.15 eV without RPBE)"}, "clean": {"rev-vdW-DF2": 0.24, "r²SCAN+rVV10": 0.13, "optB88-vdW": 0.34, "RPBE": 0.28}}, "top_above_the_free_molecule_eV": {"covered": {"rev-vdW-DF2": -2.82, "r²SCAN+rVV10": -3.48, "optB88-vdW": -2.67, "RPBE": 1.61, "range": "5.09 eV, 192% of their mean size (0.81 eV without RPBE)", "signs": "differ, but only by RPBE's"}, "clean": {"rev-vdW-DF2": -3.06, "r²SCAN+rVV10": -3.75, "optB88-vdW": -2.89, "RPBE": 1.29}}, "rise_of_the_top_from_the_clean_face_eV": {"rev-vdW-DF2": 0.24, "r²SCAN+rVV10": 0.27, "optB88-vdW": 0.22, "RPBE": 0.32, "range": "0.10 eV, 38% of their mean size (0.05 eV without RPBE)", "signs": "agree"}, "rates": {"about": "By transition-state theory, at kT/h over the highest in free energy of the top and the two sides, with no tunnelling, diffusion or count of equivalent paths. Where two fragments meet, a constant is per site, and is to be multiplied by both coverages. The adsorbate's atoms vibrate harmonically on a rigid slab, with imaginary modes and those under 50 cm⁻¹ raised to that, which understates the entropy of what is loosely bound. They leave out the layer's own vibrations and the entropy of its arrangements. The products apart have no energy here, so no rise to them is counted.", "°C": [200, 300, 400], "forward": {"rev-vdW-DF2_zero_point_change_to_the_top_eV": -0.13, "rev-vdW-DF2_prefactor_over_the_top_at_300_°C_per_s": "1.8e+12", "log10_rate_constant_per_s": {"rev-vdW-DF2": [12.3, 12.3, 12.3], "r²SCAN+rVV10": [12.8, 12.7, 12.7], "optB88-vdW": [11.2, 11.4, 11.5], "RPBE": [10.9, 11.1, 11.3], "range": [1.9, 1.6, 1.4], "range_without_RPBE": [1.6, 1.3, 1.2]}}, "from_the_gas": {"about": "Of an ideal gas that is trapped at every collision, and then either leaves or takes this step, on 15 sites a nm². It assumes a free way to where the path begins, which may be a ready hole in the layer, so the real chance may be orders of magnitude lower.", "collisions_per_site_and_s_at_10_Pa": [4000.0, 3700.0, 3400.0], "log10_chance_per_collision_if_the_way_in_is_free": {"rev-vdW-DF2": [0.0, 0.0, 0.0], "r²SCAN+rVV10": [0.0, 0.0, 0.0], "optB88-vdW": [0.0, 0.0, 0.0], "RPBE": [-26.1, -23.4, -21.5], "range": [26.1, 23.4, 21.5], "range_without_RPBE": [0.0, 0.0, 0.0]}}}, "in_rev-vdW-DF2": {"apart": {"Ru(acac)3*": "C to 1 Ru (×5); O to 1 Ru (×3)", "H*": "H to 3 Ru"}, "along_the_path": {"before": {"eV_against_the_top_on_the_structures_mesh": -0.06, "parting_C2–H5_Å": 1.18, "bonded": "C to 1 Ru (×6); H to 1 Ru; O to 1 Ru (×3)"}, "top": {"eV_against_the_top_on_the_structures_mesh": 0.0, "parting_C2–H5_Å": 1.43, "bonded": "C to 1 Ru (×6); H to 1 Ru; O to 1 Ru (×3)"}, "after": {"eV_against_the_top_on_the_structures_mesh": -0.41, "parting_C2–H5_Å": 2.22, "bonded": "Ru to 1 Ru; C to 1 Ru (×4); H to 3 Ru; O to 1 Ru (×3)"}}, "at_the_top": {"bonds_to_the_slab_Å": {"C2–Ru(s)": [2.31], "H5–Ru(s)": [1.76], "C6–Ru(s)": [2.26], "O7–Ru(s)": [2.08], "C8–Ru(s)": [2.19], "C10–Ru(s)": [2.42], "O15–Ru(s)": [2.16], "C34–Ru(s)": [2.17], "O35–Ru(s)": [2.02], "C36–Ru(s)": [2.24]}, "own_bonds_Å": {"C2–C6": 1.45, "Ru1–O7": 2.06, "C6–O7": 1.37, "C6–C8": 1.46, "C8–C10": 1.43, "C10–C11": 1.51, "Ru1–O15": 2.1, "C10–O15": 1.36, "C16–C20": 1.5, "Ru1–O21": 2.01, "C20–O21": 1.28, "C20–C22": 1.41, "C22–C24": 1.4, "C24–C25": 1.51, "Ru1–O29": 2.01, "C24–O29": 1.29, "C30–C34": 1.52, "Ru1–O35": 2.08, "C34–O35": 1.41, "C34–C36": 1.5, "C36–C38": 1.45, "C38–C39": 1.5, "Ru1–O43": 2.04, "C38–O43": 1.27}, "bader_charge_e": -1.1, "bader_charges_e": {"Ru1": 1.45, "C2": -0.09, "C6": 0.47, "O7": -1.02, "C8": -0.09, "C10": 0.5, "C11": 0.0, "O15": -1.04, "C16": 0.02, "C20": 0.75, "O21": -1.06, "C22": -0.06, "C24": 0.71, "C25": 0.02, "O29": -1.07, "C30": 0.03, "C34": 0.37, "O35": -0.99, "C36": -0.18, "C38": 0.78, "C39": 0.01, "O43": -1.07}, "work_function_eV": {"the_layer_alone": 5.3, "with_it": 3.84}, "wavenumbers_cm-1": "760i 45 54 62 73 80 86 89 93 99 109 117 129 145 171 177 187 203 209 220 238 240 245 247 252 258 272 274 284 297 313 325 340 348 379 386 412 427 434 438 450 467 481 520 534 544 552 581 595 601 612 643 670 675 679 768 786 793 830 840 861 891 927 929 938 954 970 982 987 1002 1003 1010 1015 1017 1023 1044 1064 1066 1107 1133 1159 1182 1224 1249 1263 1268 1285 1340 1341 1347 1349 1350 1367 1391 1397 1405 1414 1418 1418 1421 1421 1424 1427 1444 1447 1474 1503 1523 1593 2652 2773 2910 2914 2933 2945 2949 2990 2998 2999 3002 3006 3021 3023 3024 3049 3050 3050 3083 3108", "to_the_nearest_spectators_Å": ["H31–H(l) 2.57", "C34–H(l) 2.64", "H3–H(l) 2.73"], "structure_Å": "Ru1 0.00 0.00 2.89; C2 -1.75 3.72 2.40; H3 -0.84 4.10 2.88; H4 -2.68 4.03 2.88; H5 -1.75 4.72 1.37; C6 -1.67 2.33 2.02; O7 -0.41 1.79 1.95; C8 -2.84 1.45 2.16; H9 -3.72 1.94 2.59; C10 -2.88 0.03 2.16; C11 -4.08 -0.66 2.76; H12 -4.96 0.00 2.81; H13 -3.80 -0.99 3.78; H14 -4.35 -1.59 2.22; O15 -1.79 -0.79 2.11; C16 -0.39 -3.37 5.49; H17 0.68 -3.62 5.57; H18 -0.82 -4.06 4.74; H19 -0.88 -3.54 6.46; C20 -0.55 -1.96 5.01; O21 0.18 -1.67 4.00; C22 -1.43 -1.08 5.66; H23 -1.95 -1.45 6.54; C24 -1.65 0.26 5.31; C25 -2.54 1.13 6.16; H26 -2.00 2.05 6.44; H27 -2.88 0.62 7.07; H28 -3.42 1.44 5.57; O29 -1.15 0.86 4.29; C30 3.44 -1.63 3.15; H31 3.27 -2.71 3.02; H32 2.97 -1.32 4.10; H33 4.53 -1.46 3.22; C34 2.84 -0.84 2.01; O35 1.46 -1.11 1.92; C36 3.16 0.63 1.99; H37 4.27 0.80 2.03; C38 2.56 1.47 3.02; C39 3.25 2.72 3.48; H40 2.54 3.56 3.49; H41 4.10 2.98 2.83; H42 3.61 2.57 4.51; O43 1.51 1.14 3.65; Ru(s) -1.80 3.51 0.10; Ru(s) -0.36 1.19 -0.04; Ru(s) -3.18 1.13 0.02; Ru(s) -1.79 -1.21 0.00; Ru(s) 3.60 -1.20 0.01; Ru(s) 0.95 -1.19 -0.03; Ru(s) 2.36 1.21 -0.01; H(l) 3.63 -4.33 1.05; H(l) 5.01 -1.95 0.99; H(l) 0.95 5.05 1.05"}}, "notes": ["In RPBE the reactant lies above the free molecule at this structure, so barriers and rates from that state mean little there."], "doubts": ["The barrier to getting through the layer from the gas has no estimate here, and may be what limits this step."], "run_times": ["a search for a fragment's layers with the learned potential PET-MAD (138 atoms): 2,236 s on 16 vCPUs (AMD EPYC).", "anneals by molecular dynamics, and relaxations with a learned potential, and not DFT (108 atoms): 97 s on one shared H100.", "relaxations with a learned potential, and not DFT (108 atoms): 1 s on one shared H100.", "rev-vdW-DF2 relaxation of a slab in our DFT code, 5 runs (108 atoms): 61 to 192 s each on 16 vCPUs (AMD EPYC, Intel Xeon).", "rev-vdW-DF2 single point on a slab in our DFT code, with a search for lower electronic states, 3 runs (108 atoms): 52 to 972 s each on 16 vCPUs (AMD EPYC).", "a search for a fragment's poses with the learned potential PET-MAD (143 atoms): 813 s on 16 vCPUs (AMD EPYC).", "a search for a step's saddles with the learned potential PET-MAD, 2 runs (143 to 151 atoms): 1,676 to 2,492 s each on 16 vCPUs (AMD EPYC).", "a search for a fragment's poses among spectators with the learned potential PET-MAD (151 atoms): 598 s on 16 vCPUs (AMD EPYC).", "rev-vdW-DF2 search for a saddle and its ends in our DFT code, with the learned potential PET-MAD choosing the steps (151 atoms): 4,653 s on 16 vCPUs (AMD EPYC).", "r²SCAN+rVV10 single point on a slab in our DFT code, with a search for lower electronic states, 2 runs (108 to 151 atoms): 416 to 949 s each on 16 vCPUs (AMD EPYC, Intel Xeon).", "optB88-vdW single point on a slab in our DFT code, with a search for lower electronic states, 2 runs (108 to 151 atoms): 87 to 236 s each on 16 vCPUs (AMD EPYC).", "RPBE single point on a slab in our DFT code, with a search for lower electronic states, 2 runs (108 to 151 atoms): 66 to 159 s each on 16 vCPUs (AMD EPYC).", "rev-vdW-DF2 single point on a slab in our DFT code, with a search for lower electronic states (151 atoms): 935 s on 32 vCPUs (Intel Xeon).", "a run of our DFT code that needed more memory, 8 runs (151 atoms): 687 to 4,911 s each on 16 vCPUs (AMD EPYC, Intel Xeon).", "rev-vdW-DF2 force constants of an adsorbate by finite differences in our DFT code, 8 runs (151 atoms): 1,470 to 5,030 s each on 32 vCPUs (AMD EPYC, Intel Xeon)."]}